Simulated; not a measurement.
{"title": "A matched pair for the selective deposition of Ru: Ru(tmm)(CO)₃, with SiMe₃(NMe₂) as the inhibitor, on Rh(111) and on SiO₂", "precursor": "Ru(tmm)(CO)₃ [tricarbonyl(trimethylenemethane)ruthenium]", "inhibitor": "SiMe₃(NMe₂) [(dimethylamino)trimethylsilane]", "co-reactant": "H₂ [hydrogen]", "series": ["Selective deposition: Ru(tmm)(CO)₃ [tricarbonyl(trimethylenemethane)ruthenium], after SiMe₃(NMe₂) [(dimethylamino)trimethylsilane], on two surfaces. The first is each member in turn, and the second is amorphous SiO₂ with 4.1 OH per nm²"], "method": "Plane-wave PAW DFT, on periodic slabs. Learned potentials quenched any glass and proposed the poses and paths, and r²SCAN+rVV10 refined the lowest, so it gives the structures, bond lengths and charges. The other functionals' energies are single points on those structures, with hybrids only where the slab has a gap. A lower pose or path may exist, and only a few sorts of first reaction were searched. On a layer those were up to three sorts at what is left of the surface, and one attack on the inhibitor.", "known_errors": "Such calculations failed our test of whether they predict a measured selectivity. A kinetic rule, which we fixed beforehand, turned their energies into a call of growth on one surface, on the other, or with no selectivity. It was right for 22 of 50 published cases (44%), where always saying “no selectivity” is right for 25. Of the 25 selective cases it got 6 and had 3 backwards, and it called 9 of the other 25 selective. Where all the functionals agreed it was right for 19 of 38. On 24 further cases it got 11, as does that same guess. This tests the slabs, the energies and that rule together, and says nothing of any one energy's accuracy. The simpler comparisons of rates that are given here weren't tested themselves, and neither they nor the methods' agreement should be read as a forecast of whether or where a film grows. Each surface is one small, ideal patch, which is taken to stay as it is. A rate is that of the most reactive site that was found, however scarce, so a face with few such sites can seem as reactive as one with many. Steps, grain boundaries, dirt, later reactions, the precursor's decomposition in the gas and the growth of nuclei are left out, so a ratio of first steps' rates isn't a film's selectivity. This method's transition states missed our check against measurements: r²SCAN+rVV10 put 18 of 19, mostly of small molecules on silicon and metals, lower against the gas than experiments do, and was off by 0.38 eV on average (76% of their mean size, or 3.7 decades in a rate at 250 °C), and rev-vdW-DF2 by 0.30 eV (59%). A second check judged r²SCAN+rVV10's mean errors by pass marks that we fixed beforehand. Its measurements are mostly of small molecules, and its desorptions mostly of weakly bound ones, near 200 K. The 55 free-energy barriers to desorption from metals were 22% off, mostly too high, which passes, but is no better than guessing one value for all (rev-vdW-DF2 was 30% off, mostly too low, and misses). Without Au and Ag r²SCAN+rVV10's error is 32%, which would miss. The 31 on bare oxides and graphite were 18% off, which passes (rev-vdW-DF2 was 29% off, and misses). The 20 prefactors of desorption were 1.5 decades off, mostly too high, which only just passes, but is no better than guessing one value for all. The 16 free-energy barriers to a first reaction on metals were 26% off, mostly too low, which misses (rev-vdW-DF2 was 26% off, mostly too low, and misses). The 14 free-energy barriers to a layer's decomposition on metals were 51% off, mostly too high, which misses, and is no better than guessing one value for all (rev-vdW-DF2 was 50% off, and misses). The worst was four times too high, in a perfect layer that left its fragments no free site, and 3 more layers gave no value. The 10 chances that a precursor reacts at a collision were 4.2 decades off, too high in 8, which misses, and is no better than guessing one value for all (rev-vdW-DF2 was 4.0 decades off, too high in 8, and misses). About half of those references are our estimates from the dose that saturates a face, whereas the calculation is for its best site. The 12 chances that H₂ or CH₄ reacts at a collision with a metal were 1.6 decades off, too high in 12, which passes (rev-vdW-DF2 was 1.0 decades off, too high in 10, and passes). The 43 full layers' densities were 27% off, which misses. On metals the outcome was right for 42 of 43 molecules that react on heating, and 18 of 27 that leave whole, which misses. Another 5 of its slowest cases hadn't ended. No rate was checked for a precursor of Mo, Ru or Hf, on a native oxide, or for any precursor on a layer. The SiO₂ slab isn't in its lowest form. The values here count from the slab as it was prepared, unless they say otherwise.", "definitions": "Energies are electronic ones, in eV, with no zero-point term. A binding energy, a top and a reaction energy count from the surface and the molecule apart, and are negative where they lie lower. A reaction's top is its highest saddle, or what stands in for one, and its products may lie higher still. Its barrier is that top above the whole molecule's bound state, as it's given. No barrier was searched between that state and the gas or a path's start, so the desorption barrier is taken as the binding's size. A reaction's values are those of the site where its path was followed, and its product may lie lower at another. A table of the fastest reaction's rates takes each method's own fastest at each temperature. But on a layer each reaction's way in from the gas was followed too, and gives the top where it's the harder step. A layer's loss counts from the intact layer, with any co-reactant apart. It's that of one of the better-held molecules, so a weaker one may go sooner, and the last ones later. A method that has no value for it is given r²SCAN+rVV10's in the fates. Those and the uptakes are a freshly dosed layer's, before any co-reactant. A star marks what is bound to the surface, and ·H a molecule or ligand that has taken up a hydrogen.", "rates": {"about": "Rates are by transition-state theory, from each named method's energies on r²SCAN+rVV10's structures, with a value for each temperature. The spread is the range of the methods' logarithms. rev-vdW-DF2 and optB88-vdW are close kin, so their agreement shows little. Gases are ideal, with their translation, rigid rotation, symmetry number and spin. Calculated vibrations are r²SCAN+rVV10's harmonic ones, of the whole molecule and of the surface's light atoms that it engages. A small imaginary one counts as real, and any under 50 cm⁻¹ is raised to that. Estimated vibrations come from a rule of ours, which turns a gas's rigid motions into soft vibrations and is fitted to calculated ones, so their prefactors are only typical ones. On 919 calculated states, most of them outside that fit, it misses the free energy's thermal part by 12% on average (about 13-fold in a rate at 280 °C), and by far more with bulky ligands, so it's shifted to match a like calculated state where there is one. For a bulky precursor that is bonded or reacting on an insulator's layer, that shift instead comes from fits of ours to how tightly its structure is held, made on about 4,000 calculated states. With each face left out in turn, they miss those states' thermal part by 5% on average (about threefold in a rate at 250 °C). They're less sure in the most crowded states, and at a top that is no saddle. On a conductor's layer the same fits are used, and are less sure, since they were made on insulators. They're corrected there by half of their mean miss on the clean face, for that precursor or else for others. Every site is taken to cover 0.2 nm², to match the calculated one, to ignore its neighbours and to trap each molecule that strikes it while it's empty. Desorption follows from that by detailed balance. “At once” marks a constant over kT/h, about 10¹³ s⁻¹, where this theory fails and no spread is given. A reaction's rate is how fast an unreacted site is converted for good, if that were its only reaction. A product can fall back until its by-product leaves, or until a further step uses it up, which is assumed to take a second. Only the time that a site spends unreacted is counted, so a rate can exceed that step's. A layer's group that leaves as a molecule counts as lost only once it's in the gas. An H atom that splits off an arriving molecule on a metal is assumed not to return. The rate includes the wait for a molecule, so it can't exceed the collisions, and methods that all reach that limit may still differ on the barrier. Tunnelling, other conformers and a weakly bound molecule's free gliding are left out, so the spread isn't the whole error. These are single steps on an ideal face, and not rates of growth.", "celsius": [150, 250, 350], "pressures_Pa": {"precursor": 10, "inhibitor": 100, "co-reactant": 100}}, "surfaces": {"Rh(111)": {"is": "bare Rh(111)", "note": "In r²SCAN+rVV10 this slab is slightly lower with weak magnetic moments, which are probably an artefact of the functional.", "work_function_eV": {"r²SCAN+rVV10": 5.22}}, "SiO₂": {"is": "amorphous SiO₂ with 4.1 OH per nm²", "note": "This is one patch of 1.5 nm² of one glass, whose sites differ from each other and from other patches'. It has strained small rings, and hollows about 5 Å deep.", "its_form_here": "These are the values of another form of the surface, 0.02 eV below the prepared one in r²SCAN+rVV10, to which it relaxed once a molecule was taken off.", "slab's_band_edges_from_the_vacuum_eV": {"r²SCAN+rVV10": {"highest_filled": -7.92, "lowest_empty": -1.73}, "HSE06-D3(BJ)": {"highest_filled": -8.86, "lowest_empty": -1.55}}}}, "precursor_on_the_clean_surfaces": {"Rh(111)": {"cell": "0.99 nm², 64 atoms before the gas, 3×3 k-points and 540 eV", "doubts": ["Some of these results are doubtful; see the notes after them."], "whole_molecule": {"held_by": "3 bonds between its C and the face's Rh and 3 bonds between its Ru and the face's Rh", "shortest_distances_Å": {"its C to the face's Rh": 1.91, "its Ru to the face's Rh": 2.75}, "its_most_stretched_bond": "Ru–C, by 11%", "bader_charge_of_the_bound_molecule_e": -0.37, "binding_energy_eV": {"r²SCAN+rVV10": -3.42, "rev-vdW-DF2": -2.85, "optB88-vdW": -2.8, "spread": "0.62 eV (18%)"}, "vibrations": "calculated", "desorption": {"log10_prefactor_per_second_at_250_C": 19.3, "log10_rate_constant_per_second": {"r²SCAN+rVV10": [-20.4, -12.8, -7.7], "rev-vdW-DF2": [-7.4, -3.1], "optB88-vdW": [-13.1, -6.9, -2.7]}}}, "fastest_reaction_by_r²SCAN+rVV10_at_250_C": {"equation": "Ru(tmm)(CO)₃ → C₇H₅O₃Ru* + H*, by C–H scission", "doubts": ["Some of these results are doubtful; see the notes after them."], "sort": "scission of one of its C–H bonds", "lengths_at_its_top_Å": {"C–H, parting": 1.59}, "bader_charge_of_the_gas's_atoms_at_its_end_e": -0.76, "reaction_energy_eV": {"r²SCAN+rVV10": -4.17, "rev-vdW-DF2": -3.52, "optB88-vdW": -3.31, "spread": "0.86 eV (21%)"}, "vibrations": "calculated", "notes_on_the_results": {"doubts": ["In its product's settled form a further bond (Ru–C) is 40% longer than in the gas, and so has all but parted.", "Its reaction energy is that of a lower form of the product, to which no way was calculated."]}}, "other_reactions": [{"equation": "Ru(tmm)(CO)₃ → Ru(tmm)(CO)₂* + CO*", "notes_on_the_results": {"doubts": ["No path was found."]}}], "notes_on_the_results": {"doubts": ["One of its paths starts from a minimum at about -3.8 eV in r²SCAN+rVV10, which lies below the bound molecule but wasn't counted as whole. A molecule that settles there is held more firmly, and may face higher barriers, than is given.", "No result was reached for scission of its Ru–CO bond, which might be fast."]}}, "SiO₂": {"cell": "1.45 nm², 101 atoms before the gas, 1×1 k-points and 540 eV", "whole_molecule": {"held_by": "1 hydrogen bond between its O and the face's H", "shortest_distances_Å": {"its O to the face's H": 2.04}, "bader_charge_of_the_bound_molecule_e": 0.04, "binding_energy_eV": {"r²SCAN+rVV10": -0.86, "rev-vdW-DF2": -0.73, "optB88-vdW": -1.06, "HSE06-D3(BJ)": -0.93, "ωB97M-V": -0.89, "spread": "0.33 eV (38%)"}, "vibrations": "calculated", "desorption": {"log10_prefactor_per_second_at_250_C": 17.6, "log10_rate_constant_per_second": {"r²SCAN+rVV10": [8.8, 10.5, 11.6], "rev-vdW-DF2": [10.3, 11.7, 12.7], "optB88-vdW": [6.3, 8.5, 9.9], "HSE06-D3(BJ)": [7.9, 9.8, 11.0], "ωB97M-V": [8.4, 10.2, 11.4], "spread": [4.0, 3.2, 2.8]}}}, "fastest_reaction_by_r²SCAN+rVV10_at_250_C": {"equation": "O–H* + Ru(tmm)(CO)₃ → O–Ru(CO)₃(tmm·H)*", "doubts": ["Some of these results are doubtful; see the notes after them."], "sort": "addition of the face's O–H to its tmm ligand and its Ru", "lengths_at_its_top_Å": {"O–H, parting": 1.51, "H–C, forming": 1.3, "Ru–O, forming": 3.41}, "bader_charge_of_the_gas's_atoms_at_its_end_e": 0.73, "reaction_energy_eV": {"r²SCAN+rVV10": -1.23, "rev-vdW-DF2": -1.05, "optB88-vdW": -1.39, "HSE06-D3(BJ)": -1.19, "ωB97M-V": -1.33, "spread": "0.34 eV (28%)"}, "vibrations": "calculated", "log10_prefactor_per_second_at_250_C": 12.0, "notes_on_the_results": {"doubts": ["By r²SCAN+rVV10 at 250 °C its product mostly falls back, so its rate rests on the assumed further step, and would be higher if that is quicker.", "Its reaction energy is that of a lower form of the product, to which no way was calculated."]}}, "other_reactions": [{"equation": "Ru(tmm)(CO)₃ → Ru(tmm)(CO)₂* + CO", "doubts": ["Some of these results are doubtful; see the notes after them."], "r²SCAN+rVV10": {"reaction_energy_with_the_by_product_in_the_gas_eV": 0.93}, "notes_on_the_results": {"doubts": ["Its saddle is very loose, or another motion's."]}}]}}, "inhibitor_on_the_clean_surfaces": {"Rh(111)": {"cell": "0.99 nm², 64 atoms before the gas, 3×3 k-points and 510 eV", "whole_molecule": {"held_by": "1 bond between its N and the face's Rh", "shortest_distances_Å": {"its N to the face's Rh": 2.26}, "its_most_stretched_bond": "Si–N, by 5%", "bader_charge_of_the_bound_molecule_e": 0.11, "binding_energy_eV": {"r²SCAN+rVV10": -1.53, "rev-vdW-DF2": -1.17, "optB88-vdW": -1.26, "spread": "0.36 eV (24%)"}, "vibrations": "calculated", "desorption": {"log10_prefactor_per_second_at_250_C": 18.8, "log10_rate_constant_per_second": {"r²SCAN+rVV10": [1.1, 4.5, 6.8], "rev-vdW-DF2": [5.4, 8.0, 9.7], "optB88-vdW": [4.3, 7.1, 9.0], "spread": [4.3, 3.5, 2.9]}}}, "fastest_reaction_by_r²SCAN+rVV10_at_250_C": {"equation": "SiMe₃(NMe₂) → C₅H₁₄NSi* + H*, by C–H scission", "doubts": ["Some of these results are doubtful; see the notes after them."], "sort": "scission of one of its C–H bonds", "lengths_at_its_top_Å": {"C–H, parting": 1.45}, "bader_charge_of_the_gas's_atoms_at_its_end_e": -0.28, "reaction_energy_eV": {"r²SCAN+rVV10": -1.95, "rev-vdW-DF2": -1.5, "optB88-vdW": -1.5, "spread": "0.45 eV (23%)"}, "vibrations": "calculated and estimated", "log10_prefactor_per_second_at_250_C": 12.4, "notes_on_the_results": {"doubts": ["Its reaction energy is that of a lower form of the product, to which no way was calculated."]}}, "other_reactions": [{"equation": "SiMe₃(NMe₂) → SiMe₃* + NMe₂*", "doubts": ["Some of these results are doubtful; see the notes after them."], "r²SCAN+rVV10": {"reaction_energy_eV": -1.86}, "notes_on_the_results": {"doubts": ["Its top is a constrained structure, and no saddle.", "At 250 °C its product mostly falls back.", "On its path the molecule comes near its periodic image, so the values include that contact."]}}]}, "SiO₂": {"cell": "1.45 nm², 101 atoms before the gas, 1×1 k-points and 540 eV", "whole_molecule": {"held_by": "1 hydrogen bond between its N and the face's H", "shortest_distances_Å": {"its N to the face's H": 1.61}, "its_most_stretched_bond": "Si–N, by 3%", "bader_charge_of_the_bound_molecule_e": 0.12, "binding_energy_eV": {"r²SCAN+rVV10": -1.08, "rev-vdW-DF2": -1.06, "optB88-vdW": -1.3, "HSE06-D3(BJ)": -1.18, "ωB97M-V": -1.06, "spread": "0.24 eV (22%)"}, "vibrations": "calculated", "desorption": {"log10_prefactor_per_second_at_250_C": 18.4, "log10_rate_constant_per_second": {"r²SCAN+rVV10": [6.5, 8.8, 10.3], "rev-vdW-DF2": [6.8, 9.0, 10.5], "optB88-vdW": [4.0, 6.7, 8.6], "HSE06-D3(BJ)": [5.4, 7.9, 9.6], "ωB97M-V": [6.9, 9.1, 10.6], "spread": [2.9, 2.4, 2.0]}}}, "fastest_reaction_by_r²SCAN+rVV10_at_250_C": {"equation": "O–H* + SiMe₃(NMe₂) → O–SiMe₃* + HNMe₂", "doubts": ["Some of these results are doubtful; see the notes after them."], "sort": "exchange of its NMe₂ with the face's O–H", "lengths_at_its_top_Å": {"O–H, parting": 2.16, "H–N, forming": 1.02, "Si–O, forming": 1.93}, "reaction_energy_with_the_by_product_in_the_gas_eV": {"r²SCAN+rVV10": -0.99, "rev-vdW-DF2": -0.92, "optB88-vdW": -1.02, "HSE06-D3(BJ)": -1.01, "ωB97M-V": -1.0, "spread": "0.10 eV (10%)"}, "desorption_barrier_of_the_by_product_eV": {"r²SCAN+rVV10": 0.51, "rev-vdW-DF2": 0.47, "optB88-vdW": 0.66, "HSE06-D3(BJ)": 0.54, "ωB97M-V": 0.54, "spread": "0.19 eV (37%)"}, "vibrations": "calculated", "log10_prefactor_per_second_at_250_C": 12.1, "notes_on_the_results": {"doubts": ["An approximate top stands in for its transition state, so its rate is rough.", "Its top is a saddle that a separate search of ours found, and wasn't converged again here."]}}}}, "inhibitor_layers": {"Rh(111)": {"form": "a layer of SiC₅H₁₄N from SiMe₃(NMe₂), held by C–Rh and N–Rh bonds (SiMe₃(NMe₂) → SiC₅H₁₄N* + ½ H₂)", "molecules_in_the_cell": 2, "molecules_per_nm2": 2.0, "height_Å": 5.4, "bonds_to_the_face": {"C–Rh": {"for_each_molecule": 1.0, "mean_Å": 2.08}, "N–Rh": {"for_each_molecule": 1.0, "mean_Å": 2.22}}, "share_of_the_face_hidden_from_above": 0.81, "widest_opening_from_above_Å": 3.1, "widest_opening_with_one_missing_Å": 4.9, "energy_of_adding_the_first_eV": {"r²SCAN+rVV10": -1.28, "rev-vdW-DF2": -0.99, "optB88-vdW": -1.05, "spread": "0.29 eV (23%)"}, "loss_by_heat": {"equation": "C₅H₁₄NSi* → CH₂* + C₄H₁₂NSi*", "doubts": ["Only the scission of one of each molecule's Si–C bonds was searched. Its other bonds may part far sooner.", "Some of these results are doubtful; see the notes after them."], "reaction_energy_eV": {"r²SCAN+rVV10": -0.42, "rev-vdW-DF2": -0.39, "optB88-vdW": -0.25, "spread": "0.17 eV (40%)"}, "vibrations": "calculated and estimated", "log10_rate_of_crossing_its_top_per_molecule_per_second": {"r²SCAN+rVV10": [10.1, 10.6, 11.0], "rev-vdW-DF2": [10.6, 11.0, 11.4], "optB88-vdW": [9.6, 10.3, 10.7], "spread": [1.0, 0.7, 0.7]}, "notes_on_the_results": {"doubts": ["By r²SCAN+rVV10 at 250 °C its product mostly falls back, so its rate of crossing is an upper limit on its decomposing by this path.", "In C₅H₁₄NSi* → CH₂* + C₄H₁₂NSi* nothing was followed to the gas. Its products lie where the path ended, which may be far above their lowest places. So the molecule may decompose nearly as fast as it crosses that top."]}}}, "SiO₂": {"form": "a layer of SiC₃H₉ from SiMe₃(NMe₂), held by Si–O bonds, in place of some of the face's H (SiMe₃(NMe₂) + H* → SiC₃H₉* + C₂H₇N)", "molecules_in_the_cell": 4, "molecules_per_nm2": 2.8, "height_Å": 3.1, "bonds_to_the_face": {"Si–O": {"for_each_molecule": 1.0, "mean_Å": 1.67}}, "share_of_the_face_hidden_from_above": 0.79, "widest_opening_from_above_Å": 3.2, "widest_opening_with_one_missing_Å": 5.1, "face's_protons_left_in_the_cell": {"O–H": 2}, "energy_of_adding_the_first_eV": {"r²SCAN+rVV10": -1.06, "rev-vdW-DF2": -0.97, "optB88-vdW": -1.11, "HSE06-D3(BJ)": -1.12, "ωB97M-V": -1.06, "spread": "0.15 eV (14%)"}, "loss_by_heat": {"equation": "C₃H₉OSi* + H* → C₃H₁₀OSi", "doubts": ["Some of these results are doubtful; see the notes after them."], "reaction_energy_with_the_by_product_in_the_gas_eV": {"r²SCAN+rVV10": 2.16, "rev-vdW-DF2": 1.95, "optB88-vdW": 2.21, "HSE06-D3(BJ)": 2.31, "ωB97M-V": 2.17, "spread": "0.36 eV (17%)"}, "vibrations": "calculated and estimated", "log10_rate_per_molecule_per_second": {"r²SCAN+rVV10": [-5.6, -1.4, 1.1], "rev-vdW-DF2": [-3.7, -0.4, 1.9], "optB88-vdW": [-6.0, -1.5, 1.2], "HSE06-D3(BJ)": [-7.2, -2.5, 0.2], "ωB97M-V": [-5.7, -1.7, 0.8], "spread": [3.5, 2.1, 1.7]}, "notes_on_the_results": {"doubts": ["Its top has no imaginary vibration among the atoms that were moved, so it's very flat, or needs more of the face to move.", "A path with a saddle 0.28 eV lower was passed over, for its poorer product or its other stages.", "The step C₃H₉OSi* + H* → C₃H₁₀OSi uses up a cell's 2 remaining acidic H, so by itself it can take at most 2 of its 4 molecules, and only thins the layer.", "The layer is crowded, in that its weakest molecule gains 0.4 eV less than a lone one in r²SCAN+rVV10. Any one molecule's loss can relieve that, so a fast loss may only thin the layer."]}}, "loss_by_H₂": {"equation": "C₃H₉Si* + H₂ → C₃H₁₀Si + H*", "doubts": ["Some of these results are doubtful; see the notes after them."], "reaction_energy_with_the_by_product_in_the_gas_eV": {"rev-vdW-DF2": 1.13, "optB88-vdW": 1.4, "HSE06-D3(BJ)": 1.21, "ωB97M-V": 1.29}, "vibrations": "calculated", "log10_rate_per_molecule_per_second": {"rev-vdW-DF2": [-24.9, -19.4, -15.7], "optB88-vdW": [-25.6, -20.0, -16.1], "HSE06-D3(BJ)": [-25.7, -16.2], "ωB97M-V": [-27.4, -21.4, -17.4]}, "notes_on_the_results": {"doubts": ["The layer is crowded, in that its weakest molecule gains 0.4 eV less than a lone one in r²SCAN+rVV10. Any one molecule's loss can relieve that, so a fast loss may only thin the layer."]}}}}, "precursor_on_a_full_layer": {"Rh(111)": {"note": "These take the layer as given, though r²SCAN+rVV10 doesn't show it to stay at 150 or 250 or 350 °C.", "cell": "0.99 nm², with 106 atoms in the slab and its layer, 2×2 k-points and a cutoff of 540 eV", "not_searched": ["No attack on the inhibitor was searched, since none of the usual sorts suits it and this precursor.", "The clean face's reaction Ru(tmm)(CO)₃ → Ru(tmm)(CO)₂* + CO* wasn't searched here."], "whole_molecule": {"held_by": "no bond or hydrogen bond, going by distances", "shortest_distances_Å": {"its O to an inhibitor's H": 2.54}, "height_of_its_Ru_above_the_undisturbed_layer's_highest_heavy_atom_Å": 1.2, "bader_charge_of_the_bound_molecule_e": -0.04, "binding_energy_eV": {"r²SCAN+rVV10": -0.8, "rev-vdW-DF2": -0.66, "optB88-vdW": -0.92, "spread": "0.26 eV (32%)"}, "vibrations": "estimated", "desorption": {"log10_prefactor_per_second_at_250_C": 17.6, "log10_rate_constant_per_second": {"r²SCAN+rVV10": [9.3, 10.9, 12.0], "rev-vdW-DF2": [11.0, 12.3, "at once"], "optB88-vdW": [7.9, 9.8, 11.0], "spread": [3.1, 2.5, null]}}}, "fastest_reaction_by_r²SCAN+rVV10_at_250_C": {"equation": "Ru(tmm)(CO)₃ → C₇H₅O₃Ru* + H*, by C–H scission", "doubts": ["Some of these results are doubtful; see the notes after them."], "sort": "scission of one of its C–H bonds", "lengths_at_its_top_Å": {"C–H, parting": 1.61}, "reaction_energy_eV": {"r²SCAN+rVV10": -0.13, "rev-vdW-DF2": 0.08, "optB88-vdW": -0.13, "spread": "0.21 eV (162%)"}, "vibrations": "estimated", "log10_prefactor_per_second_at_250_C": 12.2, "notes_on_the_results": {"doubts": ["By r²SCAN+rVV10 at 250 °C its H could return within a second, so its rate holds only if that H is carried off."]}}}, "SiO₂": {"note": "These take the layer as given, though r²SCAN+rVV10 doesn't show it to stay at 350 °C.", "cell": "1.45 nm², with 149 atoms in the slab and its layer, 1×1 k-points and a cutoff of 540 eV", "not_searched": ["No attack on the inhibitor was searched, since none of the usual sorts suits it and this precursor."], "whole_molecule": {"held_by": "no bond or hydrogen bond, going by distances", "shortest_distances_Å": {"its O to the face's Si": 3.42}, "height_of_its_Ru_above_the_undisturbed_layer's_highest_heavy_atom_Å": 1.5, "bader_charge_of_the_bound_molecule_e": -0.02, "binding_energy_eV": {"r²SCAN+rVV10": -0.53, "rev-vdW-DF2": -0.45, "optB88-vdW": -0.72, "HSE06-D3(BJ)": -0.57, "ωB97M-V": -0.59, "spread": "0.27 eV (51%)"}, "vibrations": "estimated", "desorption": {"log10_rate_constant_per_second": {"r²SCAN+rVV10": [12.6, "at once", "at once"], "rev-vdW-DF2": ["at once", "at once", "at once"], "optB88-vdW": [10.3, 11.7, 12.6], "HSE06-D3(BJ)": [12.1, "at once", "at once"], "ωB97M-V": [11.8, 12.9, "at once"]}}}, "other_reactions": [{"equation": "O–H* + Ru(tmm)(CO)₃ → O–Ru(CO)₃(tmm·H)*", "doubts": ["Some of these results are doubtful; see the notes after them."], "r²SCAN+rVV10": {"reaction_energy_eV": 1.49}, "notes_on_the_results": {"doubts": ["At 250 °C its product mostly falls back.", "Its saddle wasn't followed down to the reactants and the products."]}}]}}, "precursor_on_a_layer_with_one_molecule_missing": {"Rh(111)": {"note": "These take the layer as given, though r²SCAN+rVV10 doesn't show it to stay at 150 or 250 or 350 °C.", "cell": "0.99 nm², with 85 atoms in the slab and its layer, 2×2 k-points and a cutoff of 540 eV", "doubts": ["Some of these results are doubtful; see the notes after them."], "not_searched": ["No further reaction was searched, since in the learned potential the precursor reacts freely with the face itself."], "whole_molecule": {"held_by": "bonding of its C to the face's Rh, bonding of its Ru to the face's Rh and bonding of its O to the face's Rh", "shortest_distances_Å": {"its C to the face's Rh": 1.99}, "height_of_its_Ru_above_the_undisturbed_layer's_highest_heavy_atom_Å": -2.4, "bader_charge_of_the_bound_molecule_e": -0.96, "binding_energy_eV": {"r²SCAN+rVV10": -3.48, "rev-vdW-DF2": -2.84, "optB88-vdW": -2.73, "spread": "0.75 eV (22%)"}, "vibrations": "estimated", "desorption": {"log10_prefactor_per_second_at_250_C": 18.8, "log10_rate_constant_per_second": {"r²SCAN+rVV10": [-22.1, -14.2, -8.9], "rev-vdW-DF2": [-14.5, -8.1, -3.8], "optB88-vdW": [-13.1, -7.0, -2.9], "spread": [9.0, 7.2, 6.0]}}}, "fastest_reaction_by_r²SCAN+rVV10_at_250_C": {"equation": "Ru(tmm)(CO)₃ → C₇H₅O₃Ru* + H*, by C–H scission", "doubts": ["Some of these results are doubtful; see the notes after them."], "sort": "scission of one of its C–H bonds", "lengths_at_its_top_Å": {"C–H, parting": 1.54}, "reaction_energy_eV": {"r²SCAN+rVV10": -3.53, "rev-vdW-DF2": -2.97}, "vibrations": "estimated", "log10_prefactor_per_second_at_250_C": 12.5, "notes_on_the_results": {"doubts": ["By r²SCAN+rVV10 at 250 °C its H could return within a second, so its rate holds only if that H is carried off."]}}, "notes_on_the_results": {"doubts": ["The bound precursor comes within 2.4 Å of its periodic image, so its energy includes that contact.", "The search moved inhibitors by up to 1.8 Å across the face, and the energies include that. No barrier to those moves was calculated, so the layer may block more than this shows."]}}, "SiO₂": {"note": "These take the layer as given, though r²SCAN+rVV10 doesn't show it to stay at 350 °C.", "cell": "1.45 nm², with 137 atoms in the slab and its layer, 1×1 k-points and a cutoff of 540 eV", "not_searched": ["No attack on the inhibitor was searched, since none of the usual sorts suits it and this precursor."], "whole_molecule": {"held_by": "no bond or hydrogen bond, going by distances", "shortest_distances_Å": {"its H to the face's Si": 3.04}, "height_of_its_Ru_above_the_undisturbed_layer's_highest_heavy_atom_Å": 0.5, "bader_charge_of_the_bound_molecule_e": -0.01, "binding_energy_eV": {"r²SCAN+rVV10": -0.66, "rev-vdW-DF2": -0.52, "optB88-vdW": -0.85, "HSE06-D3(BJ)": -0.64, "ωB97M-V": -0.72, "spread": "0.33 eV (50%)"}, "vibrations": "estimated", "desorption": {"log10_prefactor_per_second_at_250_C": 17.6, "log10_rate_constant_per_second": {"r²SCAN+rVV10": [11.0, 12.3, "at once"], "rev-vdW-DF2": [12.6, "at once", "at once"], "optB88-vdW": [8.8, 10.5, 11.6], "HSE06-D3(BJ)": [12.4, "at once"], "ωB97M-V": [10.4, 11.8, 12.7]}}}, "fastest_reaction_by_r²SCAN+rVV10_at_250_C": {"equation": "O–H* + Ru(tmm)(CO)₃ → O–Ru(CO)₃(tmm·H)*", "doubts": ["Some of these results are doubtful; see the notes after them."], "sort": "addition of the face's O–H to its tmm ligand and its Ru", "lengths_at_its_top_Å": {"O–H, parting": 1.6, "H–C, forming": 1.22, "Ru–O, forming": 3.1}, "reaction_energy_eV": {"rev-vdW-DF2": 0.03, "optB88-vdW": -0.38, "HSE06-D3(BJ)": -0.05, "ωB97M-V": -0.35}, "vibrations": "estimated", "log10_prefactor_per_second_at_250_C": 12.5, "notes_on_the_results": {"doubts": ["By r²SCAN+rVV10 at 250 °C its product mostly falls back, so its rate rests on the assumed further step, and would be higher if that is quicker."]}}, "other_reactions": [{"equation": "Ru(tmm)(CO)₃ → Ru(tmm)(CO)₂* + CO", "r²SCAN+rVV10": {"reaction_energy_with_the_by_product_in_the_gas_eV": 1.1}}]}}, "comparison": {"about": "These are calculated steps on ideal slabs, and no forecast of whether or where a film grows, even where the methods agree. A rule that we built on such steps called 22 of 50 published cases of selective deposition rightly (44%), where always saying “no selectivity” gets 25. What follows comes from the same states as the rates above. The precursor's uptake is how often an empty site gains it for at least a second. Where the bound molecule stays that long, every collision is assumed to count, less any that a calculated saddle before that state turns back. Otherwise it's the collisions times the chance of its likeliest reaction that leaves its central atom there. It has a range where a product can fall back or carry that atom off, or where the whole molecule, if it ignored its neighbours, would fill most sites but leaves within a second, as the further step that uses that state up takes a second or no time. Where r²SCAN+rVV10 has a by-product leave within that second, its calculated exit is the further step, and gives no range. By our own criterion the inhibitor stays where a lone molecule takes the layer's form within 100 s at 100 Pa, and then can't return to the gas within a second. A form that loses an H to a metal, or an acidic one to a bare metallic nitride's N or a metal's adsorbed O (whose hop to the metal is assumed), stays instead unless it's over 0.2 eV uphill in free energy, with that H adsorbed or gone as H₂ at 0.1 Pa, and always where we lack the H's energy. The layer is then taken to be complete, unless heat removes one of its molecules, or takes one over the top of a scission on a metal (other than a β hydrogen's), within a second, which may only thin it, and the precursor then has no rate. Nor has it where a form that wouldn't last crosses such a top, or loses one of two fragments other than H, sooner than it returns to the gas. Otherwise, where no form stays the surface is taken to be clean, though a few molecules may still break there, and where only another form does, whose layer wasn't calculated, the precursor has no rate. A layer is full by our own cut-off on what a further molecule gains, and a missing molecule's site is as it was before the inhibitor came. Further bonds, cross-links and reactions of a molecule's leftover ligands are left out, and only a few sorts of loss were searched. A form that has given off a by-product is assumed not to return, though on a hydroxylated oxide it might, by taking a neighbouring OH's proton.", "the_inhibitor's_fate": {"Rh(111)": {"note": "These leave out a possible way of decomposing, which wasn't searched.", "r²SCAN+rVV10": ["thins or decomposes", "thins or decomposes", "thins or decomposes"], "rev-vdW-DF2": ["thins or decomposes", "thins or decomposes", "thins or decomposes"], "optB88-vdW": ["thins or decomposes", "thins or decomposes", "thins or decomposes"]}, "SiO₂": {"r²SCAN+rVV10": ["stays", "stays", "is thinned by heat"], "rev-vdW-DF2": ["stays", "stays", "is thinned by heat"], "optB88-vdW": ["stays", "stays", "is thinned by heat"], "HSE06-D3(BJ)": ["stays", "stays", "is thinned by heat"], "ωB97M-V": ["stays", "stays", "is thinned by heat"]}}, "log10_of_the_precursor's_uptake_on_Rh(111)_over_that_on_SiO₂": {"without the inhibitor": {"r²SCAN+rVV10": [7.6, 8.0, "7.0 to 9.6"], "rev-vdW-DF2": [8.5, "7.9 to 9.6", "7.5 to 11.0"], "optB88-vdW": [4.5, "4.7 to 6.4", "4.8 to 8.3"], "spread": [4.0, 3.3, 2.7]}}, "at_250_C": {"the inhibitor": "By r²SCAN+rVV10, on Rh(111) the inhibitor thins or decomposes, and on SiO₂ it stays. On Rh(111) heat breaks up a better-held molecule of the layer in very roughly 10^-11 s (C₅H₁₄NSi* → CH₂* + C₄H₁₂NSi*, -0.4 eV), though its fragments may rejoin. What that leaves can differ from the calculated gap. On SiO₂ the inhibitor's own barrier is rough, as its top is no saddle. On SiO₂ heat removes a better-held molecule of the layer in very roughly 10^1 s (C₃H₉OSi* + H* → C₃H₁₀OSi, +2.2 eV), but that uses up the acidic H, and so only thins it. What that leaves can differ from the calculated gap. On SiO₂ one more molecule would still lower the free energy, by about 0.5 eV. On SiO₂ our full layer is denser than most measured trimethylsilyl layers on silica, so a real one may block far less.", "without the inhibitor": "By r²SCAN+rVV10, on Rh(111) the precursor binds by 3.4 eV and stays, and is assumed to be taken up at every collision, which is an upper limit, as any barrier on its way in is left out. On SiO₂ the precursor is taken up by reacting (O–H* + Ru(tmm)(CO)₃ → O–Ru(CO)₃(tmm·H)*), at about 10^-4 s⁻¹. Its calculated uptake is at least tenfold faster on Rh(111) by all 3 methods."}}}